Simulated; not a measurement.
{"formula": "SrPdBi2", "space_group": "Cmcm", "property": "optical response and colour of a metal", "method": {"name": "r²SCAN+rVV10", "program": "dft", "known_error": "In our tests on 21 metals, its reflectance near 633 nm missed the measured one by 4 percentage points in the median, but by 19 to 28 in copper, TiN and AuAl₂, and in an earlier test by 38 in VN."}, "notes": ["The spectrum is that of independent particles, without local fields or spin–orbit coupling. The free electrons' damping isn't calculated, but taken as 0.1 eV. The transitions between bands are smeared by 0.1 eV, and their lifetimes, which would smooth peaks and dips, are left out.", "A reflectance is a flat surface's at normal incidence, and the colour is that of its mirror reflection in daylight. They and ε are means over polarisations. The film is free-standing and has that mean ε, and the sunlight is AM1.5G. The sphere is far smaller than the wavelength, and a value for a range is a mean over photon energy. The dip is the lowest clear local minimum from 390 to 750 nm, and its place is only rough.", "The lowest plasmon is taken as the first energy at which ε₁ rises through zero with an ε₂ under 2, or under 5 if that zero is sharp. The strongest peak of energy loss can lie far higher. Over 8 eV ε₁ often grazes zero, so the plasmon can be many eV wide, and another zero could have counted. Its energy hasn't been tested against measurement."], "caution": "The crystal's structure or ground state is in some doubt; see the notes after the results.", "structure": {"cell": {"a": 4.763, "b": 19.007, "c": 5.158}, "sites": [["Sr", "4c", 0, 0.1069, 0.25], ["Pd", "4c", 0, 0.3173, 0.25], ["Bi", "4c", 0, 0.4583, 0.25], ["Bi", "4c", 0, 0.7447, 0.25]], "relaxed_in": "r²SCAN+rVV10", "starting_structure": "a calculated one from the Open Quantum Materials Database"}, "values": {"unscreened_plasma_energy_of_free_electrons_eV": 3.98, "least_unscreened_plasma_energy_over_polarisations_eV": 2.39, "polarisation_of_plasmon_and_onset": "along c", "lowest_plasmon_eV": 10.4, "interband_onset_eV": null, "reflectance_percent": {"450 nm": 39, "550 nm": 46, "633 nm": 53, "650 nm": 54}, "permittivity_at_633_nm": {"ε1": -2.5, "ε2": 12}, "dip_in_reflectance": {"wavelength_nm": 480, "reflectance_percent": 38}, "interband_ε2": {"0.5 eV": 63, "0.75 eV": 40, "1 eV": 26, "1.25 eV": 17, "1.5 eV": 14, "2 eV": 12, "3 eV": 9.4, "5 eV": 7.0}, "plasmonic_quality_−ε1/ε2_at_633_nm": 0.21, "colour_CIELAB": {"L*": 74, "a*": 5, "b*": 9, "C*": 10}, "sunlight_absorbed_by_an_opaque_piece_percent": 43, "daylight_through_a_10_nm_film_percent": 40, "width_of_hyperbolic_range_eV": 0.0, "absorption_of_a_small_sphere_in_water_um2_per_um3": {"400 to 700 nm": 21, "700 to 1350 nm": 7.4}, "mean_interband_ε2_from_800_to_2500_nm": 30}, "ground_state": {"method": "r²SCAN+rVV10", "program": "dft", "energy_above_hull_meV_per_atom": 42, "magnetic_order": "none"}, "notes_on_the_results": {"notes": ["The free electrons' plasma energy is 3.98 eV (4.0 along a, 2.4 along b and 5.1 along c). The plasmon is given for light polarised along c, where the crystal conducts best. With the transitions between bands, the lowest plasmon lies at 10.40 eV, where that polarisation's ε₁ rises through zero and ε₂, with the free electrons' part, is 0.80.", "For light polarised along c, the ε₂ of the transitions between bands is already over 1 at 0.3 eV, the lowest energy that is looked at, so no onset is given. A clear window, in which it stays under 1 just above the plasmon, is looked for only where the plasmon lies under 5 eV.", "At 633 nm, by axis, ε is −0.85 + 7.0i along a, 5.0 + 19i along b and −12 + 10i along c. Depending on the polarisation, it reflects 39% along a, 49% along b and 71% along c, a contrast of 32 points.", "The absorption of a small sphere of it in water has no strong, clear peak between 0.5 and 5 eV, but rises to 70 μm² per μm³ by 5 eV. The sphere's plasmon needs ε₁ near −3.5 and a small ε₂.", "From 0.67 eV to 4.31 eV, ε₁ is negative for one polarisation and positive for another. But to count as hyperbolic it has to be larger in size than ε₂ in both, and no such range is 0.05 eV wide. Within that stretch it comes nearest at 1.20 eV, where ε is −14 + 13i along a, 10 + 18i along b and −35 + 24i along c.", "The remaining notes are on the crystal's structure and ground state.", "Another structure of this formula, one from Alexandria in space group P4/nmm, lies 9 meV per atom below the crystal."]}, "run_times": {"this_property": ["r²SCAN+rVV10 single point with independent-particle optics (8 atoms, 280 k-points, 140-point k-mesh for the optics, 145 bands, k·p interpolation between the k-points): 4.6 min on 4 vCPUs (Intel Xeon)."]}}